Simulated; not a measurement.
{"formula": "BaCu2(PO4)2", "space_group": "P-1", "property": "electric field gradients and quadrupole couplings", "method": {"name": "r²SCAN+U (U = 3 eV on Cu)", "program": "dft", "known_error": "In our tests on 74 crystals, none a known magnet or with a U, 83 quadrupole couplings lay typically 10% from the measured ones, but small ones can be far off, and in four salts with nearly degenerate d orbitals Fe's Mössbauer splittings were mostly 1.6 to 3 times too large."}, "notes": ["The gradients are for atoms at rest. Vzz is the tensor's principal value of largest size. A coupling is the size of eQVzz/h, for the isotope's tabulated quadrupole moment Q (Stone, IAEA, INDC(NDS)-0833, 2021). A site's number counts its element's sites in the structure's order.", "The gradients are those of the magnetic state, whose order, uneven filling of the orbitals or slight distortion can give a site a gradient or an asymmetry that the structure's symmetry forbids. Where it makes a site's atoms differ, the largest is given. An NQR line leaves out the hyperfine field of that order, which would split it.", "The remaining notes are on the crystal's structure and ground state.", "In our tests on ten oxides and oxychlorides of divalent Cu, the gap in r²SCAN with a U missed measured ones by 0.4 eV on average, and was from 1.0 too narrow to 0.4 too wide.", "r²SCAN+U can choose the wrong magnetic order, or give one to a crystal that really has none."], "caution": "Some of these results are doubtful; see the notes after them.", "values": {"sites": {"Ba1": {"Vzz_1e21_V_per_m2": 11.2, "asymmetry": 0.24, "isotope": "137Ba", "quadrupole_coupling_size_MHz": 64.1, "highest_NQR_line_MHz": 32.4}, "Ba2": {"Vzz_1e21_V_per_m2": 10.8, "asymmetry": 0.41, "isotope": "137Ba", "quadrupole_coupling_size_MHz": 61.8, "highest_NQR_line_MHz": 31.8}, "Cu1": {"Vzz_1e21_V_per_m2": -18.4, "asymmetry": 0.96, "Vzz_axis": "towards a neighbouring O", "isotope": "63Cu", "quadrupole_coupling_size_MHz": 98.1, "highest_NQR_line_MHz": 56.0}, "Cu2": {"Vzz_1e21_V_per_m2": -18.5, "asymmetry": 0.53, "Vzz_axis": "at 87° to its shortest bond (to O)", "isotope": "63Cu", "quadrupole_coupling_size_MHz": 98.3, "highest_NQR_line_MHz": 51.4}, "Cu3": {"Vzz_1e21_V_per_m2": 17.5, "asymmetry": 0.84, "Vzz_axis": "towards a neighbouring O", "isotope": "63Cu", "quadrupole_coupling_size_MHz": 93.3, "highest_NQR_line_MHz": 51.8}, "Cu4": {"Vzz_1e21_V_per_m2": -18.0, "asymmetry": 0.97, "Vzz_axis": "towards a neighbouring O", "isotope": "63Cu", "quadrupole_coupling_size_MHz": 95.9, "highest_NQR_line_MHz": 54.9}, "P1": {"Vzz_1e21_V_per_m2": -2.33, "asymmetry": 0.64}, "P2": {"Vzz_1e21_V_per_m2": 2.18, "asymmetry": 0.2}, "P3": {"Vzz_1e21_V_per_m2": -1.54, "asymmetry": 0.84}, "P4": {"Vzz_1e21_V_per_m2": 1.96, "asymmetry": 0.93}, "O1": {"Vzz_1e21_V_per_m2": 8.35, "asymmetry": 0.16, "isotope": "17O", "quadrupole_coupling_size_MHz": 5.17, "highest_NQR_line_MHz": 1.54}, "O2": {"Vzz_1e21_V_per_m2": 8.43, "asymmetry": 0.46, "isotope": "17O", "quadrupole_coupling_size_MHz": 5.22, "highest_NQR_line_MHz": 1.51}, "O3": {"Vzz_1e21_V_per_m2": 8.64, "asymmetry": 0.61, "isotope": "17O", "quadrupole_coupling_size_MHz": 5.35, "highest_NQR_line_MHz": 1.51}, "O4": {"Vzz_1e21_V_per_m2": 8.14, "asymmetry": 0.11, "isotope": "17O", "quadrupole_coupling_size_MHz": 5.04, "highest_NQR_line_MHz": 1.51}, "O5": {"Vzz_1e21_V_per_m2": -8.46, "asymmetry": 0.81, "isotope": "17O", "quadrupole_coupling_size_MHz": 5.24, "highest_NQR_line_MHz": 1.43}, "O6": {"Vzz_1e21_V_per_m2": 7.12, "asymmetry": 0.89, "isotope": "17O", "quadrupole_coupling_size_MHz": 4.41, "highest_NQR_line_MHz": 1.19}, "O7": {"Vzz_1e21_V_per_m2": 6.98, "asymmetry": 0.95, "isotope": "17O", "quadrupole_coupling_size_MHz": 4.32, "highest_NQR_line_MHz": 1.15}, "O8": {"Vzz_1e21_V_per_m2": 8.87, "asymmetry": 0.58, "isotope": "17O", "quadrupole_coupling_size_MHz": 5.49, "highest_NQR_line_MHz": 1.56}, "O9": {"Vzz_1e21_V_per_m2": -8.3, "asymmetry": 0.8, "isotope": "17O", "quadrupole_coupling_size_MHz": 5.14, "highest_NQR_line_MHz": 1.4}, "O10": {"Vzz_1e21_V_per_m2": 7.12, "asymmetry": 0.84, "isotope": "17O", "quadrupole_coupling_size_MHz": 4.41, "highest_NQR_line_MHz": 1.2}, "O11": {"Vzz_1e21_V_per_m2": 8.77, "asymmetry": 0.41, "isotope": "17O", "quadrupole_coupling_size_MHz": 5.43, "highest_NQR_line_MHz": 1.58}, "O12": {"Vzz_1e21_V_per_m2": 8.27, "asymmetry": 0.88, "isotope": "17O", "quadrupole_coupling_size_MHz": 5.12, "highest_NQR_line_MHz": 1.38}, "O13": {"Vzz_1e21_V_per_m2": 8.42, "asymmetry": 0.2, "isotope": "17O", "quadrupole_coupling_size_MHz": 5.21, "highest_NQR_line_MHz": 1.55}, "O14": {"Vzz_1e21_V_per_m2": 7.38, "asymmetry": 0.79, "isotope": "17O", "quadrupole_coupling_size_MHz": 4.57, "highest_NQR_line_MHz": 1.25}, "O15": {"Vzz_1e21_V_per_m2": 8.78, "asymmetry": 0.47, "isotope": "17O", "quadrupole_coupling_size_MHz": 5.43, "highest_NQR_line_MHz": 1.57}, "O16": {"Vzz_1e21_V_per_m2": 8.06, "asymmetry": 0.22, "isotope": "17O", "quadrupole_coupling_size_MHz": 4.99, "highest_NQR_line_MHz": 1.48}}}, "structure": {"cell": {"a": 9.244, "b": 9.316, "c": 10.542, "alpha": 106.98, "beta": 101.45, "gamma": 115.34}, "sites": [["Ba", "2i", 0.2296, 0.2531, 0.023], ["Ba", "2i", 0.2602, 0.2574, 0.5028], ["Cu", "2i", 0.0155, 0.6651, 0.3046], ["Cu", "2i", 0.1384, 0.7944, 0.8121], ["Cu", "2i", 0.4126, 0.7435, 0.2097], ["Cu", "2i", 0.468, 0.8098, 0.7001], ["P", "2i", 0.2079, 0.9249, 0.1426], ["P", "2i", 0.2113, 0.9281, 0.6319], ["P", "2i", 0.2892, 0.5545, 0.3649], ["P", "2i", 0.3019, 0.5802, 0.8732], ["O", "2i", 0.0655, 0.7959, 0.1706], ["O", "2i", 0.0601, 0.8444, 0.4903], ["O", "2i", 0.1282, 0.9129, 0.9934], ["O", "2i", 0.1424, 0.3652, 0.3048], ["O", "2i", 0.1417, 0.6023, 0.8429], ["O", "2i", 0.1576, 0.9891, 0.7582], ["O", "2i", 0.2261, 0.3923, 0.7567], ["O", "2i", 0.2351, 0.6862, 0.3525], ["O", "2i", 0.2453, 0.7865, 0.66], ["O", "2i", 0.2887, 0.1195, 0.2503], ["O", "2i", 0.3491, 0.5738, 0.0191], ["O", "2i", 0.3717, 0.9097, 0.1596], ["O", "2i", 0.368, 0.0742, 0.6281], ["O", "2i", 0.4099, 0.5671, 0.2778], ["O", "2i", 0.4006, 0.6098, 0.5208], ["O", "2i", 0.4576, 0.7194, 0.8638]], "relaxed_in": "r²SCAN+U (U = 3 eV on Cu)", "starting_structure": "a calculated one from the Materials Project"}, "ground_state": {"method": "r²SCAN+U", "program": "dft", "energy_above_hull_meV_per_atom": 8, "magnetic_order": "ferrimagnetic"}, "notes_on_the_results": {"notes": ["By Löwdin's projections, Cu1's d orbitals hold 9.24 electrons, and dxy + dx²−y² − (dxz + dyz)/2 − dz² is −0.61, with z along the axis of Vzz; Cu2's d orbitals hold 9.25 electrons, and dxy + dx²−y² − (dxz + dyz)/2 − dz² is −0.66, with z along the axis of Vzz; Cu4's d orbitals hold 9.25 electrons, and dxy + dx²−y² − (dxz + dyz)/2 − dz² is −0.61, with z along the axis of Vzz. These counts move charge from anions to cations, so they compare only between sites with like neighbours, and to about 0.03 electron. A positive imbalance makes Vzz more positive, but uneven p orbitals, which aren't counted, often outweigh it.", "Where the asymmetry is near 1, Vzz's sign and axis say little.", "The remaining notes are on the crystal's structure and ground state.", "Its opposed Cu moments are equal, as in an antiferromagnet, and it counts as ferrimagnetic only because no symmetry relates their sites.", "The electrons with a U may settle in several states, and this is the lowest that a search found in this cell."]}, "run_times": {"this_property": ["r²SCAN+U single point with electric field gradients (52 atoms, 4×4×4 k-mesh, spin-polarised): 4.7 min on 16 vCPUs (AMD EPYC).", "r²SCAN+U single point (52 atoms, 4×4×4 k-mesh, spin-polarised): 4.4 min on 16 vCPUs (AMD EPYC).", "Together these used 2.4 vCPU-hours."]}}